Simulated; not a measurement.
{"formula": "Ca2RuF8", "space_group": "C2/m", "property": "infrared spectrum", "method": {"name": "r²SCAN, from the harmonic vibrations at Γ and the Born charges, with those charges from Berry phases, and with the electronic permittivity in HSE06", "program": "dft", "known_error": "In our tests of r²SCAN on 200 measured infrared and Raman lines of 41 crystals, half of the frequencies were within 1.6% and nine in ten within 7%, soft ones worst, but no intensity was compared with a measurement; none of those tests was on a magnet."}, "notes": ["In our tests HSE06's electronic permittivity was 5% below the measured one in MnO, and 7 to 25% below PBEsol+U's in four oxides.", "By symmetry, the optical modes are 9Ag + 6Bg, seen in Raman spectra alone; and 6Au + 9Bu, seen in infrared spectra alone.", "Only a few kinds of bond are examined in naming a mode's motion, so it may also stretch others.", "The lines are at their harmonic, transverse frequencies. Stability away from Γ wasn't calculated. Intensities are areas, averaged over directions and for a mole of the formula as it's written. A relative one has the largest as 100, and is null where symmetry forbids the line. Brackets give the direction of the field that is absorbed. Only the main shares of the kinetic energy are given.", "The remaining notes are on the crystal's structure and ground state.", "r²SCAN can choose the wrong magnetic order, or give one to a crystal that really has none."], "caution": "Some of these results are doubtful; see the notes after them.", "values": {"infrared_active_lines": 15, "strongest_line_cm-1": 650, "its_intensity_km_per_mol": 615, "total_intensity_km_per_mol": 3429, "highest_polar_longitudinal_frequency_cm-1": 731, "lines": [{"frequency_cm-1": 109, "symmetry": "Bg", "relative_intensity": null, "raman_active": true, "kinetic_energy": "F 100%", "motion": "turns RuF₆ groups"}, {"frequency_cm-1": 121, "symmetry": "Bg", "relative_intensity": null, "raman_active": true, "kinetic_energy": "F 97%"}, {"frequency_cm-1": 124, "symmetry": "Bu (⊥ b)", "relative_intensity": 12, "raman_active": false, "kinetic_energy": "F 44%, Ca 42%"}, {"frequency_cm-1": 134, "symmetry": "Ag", "relative_intensity": null, "raman_active": true, "kinetic_energy": "F 98%", "motion": "turns RuF₆ groups"}, {"frequency_cm-1": 135, "symmetry": "Au (∥ b)", "relative_intensity": 0, "raman_active": false, "kinetic_energy": "F 78%"}, {"frequency_cm-1": 173, "symmetry": "Ag", "relative_intensity": null, "raman_active": true, "kinetic_energy": "Ca 91%"}, {"frequency_cm-1": 174, "symmetry": "Bu (⊥ b)", "relative_intensity": 19, "raman_active": false, "kinetic_energy": "Ca 42%, F 41%, Ru 17%"}, {"frequency_cm-1": 180, "symmetry": "Bg", "relative_intensity": null, "raman_active": true, "kinetic_energy": "F 74%, Ca 26%", "motion": "turns RuF₆ groups"}, {"frequency_cm-1": 205, "symmetry": "Au (∥ b)", "relative_intensity": 38, "raman_active": false, "kinetic_energy": "F 69%, Ca 29%"}, {"frequency_cm-1": 213, "symmetry": "Bg", "relative_intensity": null, "raman_active": true, "kinetic_energy": "F 99%", "motion": "bends RuF₆ groups"}, {"frequency_cm-1": 223, "symmetry": "Bu (⊥ b)", "relative_intensity": 21, "raman_active": false, "kinetic_energy": "F 80%", "motion": "bends RuF₆ groups"}, {"frequency_cm-1": 225, "symmetry": "Au (∥ b)", "relative_intensity": 2, "raman_active": false, "kinetic_energy": "F 93%", "motion": "bends RuF₆ groups"}, {"frequency_cm-1": 248, "symmetry": "Ag", "relative_intensity": null, "raman_active": true, "kinetic_energy": "F 83%, Ca 17%", "motion": "bends RuF₆ groups"}, {"frequency_cm-1": 251, "symmetry": "Bg", "relative_intensity": null, "raman_active": true, "kinetic_energy": "Ca 70%, F 30%"}, {"frequency_cm-1": 260, "symmetry": "Au (∥ b)", "relative_intensity": 19, "raman_active": false, "kinetic_energy": "F 53%, Ca 26%, Ru 21%", "motion": "bends RuF₆ groups"}, {"frequency_cm-1": 263, "symmetry": "Ag", "relative_intensity": null, "raman_active": true, "kinetic_energy": "Ca 62%, F 38%"}, {"frequency_cm-1": 264, "symmetry": "Bu (⊥ b)", "relative_intensity": 61, "raman_active": false, "kinetic_energy": "F 67%, Ca 30%"}, {"frequency_cm-1": 279, "symmetry": "Ag", "relative_intensity": null, "raman_active": true, "kinetic_energy": "F 98%", "motion": "bends RuF₆ groups"}, {"frequency_cm-1": 281, "symmetry": "Au (∥ b)", "relative_intensity": 5, "raman_active": false, "kinetic_energy": "F 92%", "motion": "bends RuF₆ groups"}, {"frequency_cm-1": 283, "symmetry": "Bu (⊥ b)", "relative_intensity": 33, "raman_active": false, "kinetic_energy": "F 77%, Ru 18%", "motion": "bends RuF₆ groups"}, {"frequency_cm-1": 320, "symmetry": "Bu (⊥ b)", "relative_intensity": 31, "raman_active": false, "kinetic_energy": "F 78%", "motion": "bends RuF₆ groups"}, {"frequency_cm-1": 322, "symmetry": "Ag", "relative_intensity": null, "raman_active": true, "kinetic_energy": "F 91%"}, {"frequency_cm-1": 342, "symmetry": "Ag", "relative_intensity": null, "raman_active": true, "kinetic_energy": "F 83%, Ca 17%"}, {"frequency_cm-1": 369, "symmetry": "Bu (⊥ b)", "relative_intensity": 34, "raman_active": false, "kinetic_energy": "F 80%"}, {"frequency_cm-1": 516, "symmetry": "Bu (⊥ b)", "relative_intensity": 88, "raman_active": false, "kinetic_energy": "F 68%, Ru 32%", "motion": "stretches Ru–F antisymmetrically"}, {"frequency_cm-1": 517, "symmetry": "Au (∥ b)", "relative_intensity": 95, "raman_active": false, "kinetic_energy": "F 69%, Ru 31%", "motion": "stretches Ru–F antisymmetrically"}, {"frequency_cm-1": 538, "symmetry": "Bg", "relative_intensity": null, "raman_active": true, "kinetic_energy": "F 100%", "motion": "stretches Ru–F antisymmetrically"}, {"frequency_cm-1": 547, "symmetry": "Ag", "relative_intensity": null, "raman_active": true, "kinetic_energy": "F 100%", "motion": "stretches Ru–F"}, {"frequency_cm-1": 650, "symmetry": "Bu (⊥ b)", "relative_intensity": 100, "raman_active": false, "kinetic_energy": "F 74%, Ru 26%", "motion": "stretches Ru–F antisymmetrically"}, {"frequency_cm-1": 658, "symmetry": "Ag", "relative_intensity": null, "raman_active": true, "kinetic_energy": "F 100%", "motion": "stretches Ru–F"}]}, "structure": {"cell": {"a": 9.609, "b": 7.253, "c": 4.519, "beta": 109.64}, "sites": [["Ca", "4i", 0.3435, 0, 0.6399], ["Ru", "2a", 0, 0, 0], ["F", "4i", 0.1213, 0, 0.7551], ["F", "4i", 0.4095, 0, 0.1909], ["F", "8j", 0.1356, 0.182, 0.2662]], "relaxed_in": "r²SCAN", "starting_structure": "a guess, made by putting other elements into another crystal's structure, and relaxing or resizing it with learned potentials"}, "ground_state": {"method": "r²SCAN", "program": "dft", "energy_above_hull_meV_per_atom": 0, "magnetic_order": "antiferromagnetic"}, "notes_on_the_results": {"notes": ["The second strongest line, at 517 cm⁻¹, is 95% as strong as the strongest, so a small error could make them change places.", "The Born charges, as means over directions and each element's atoms, are 2.55 for Ca, 3.82 for Ru and −1.12 for F. A line's dipole needn't follow from the mean Born charges, since their principal values run from −2.24 to −0.41 for F.", "The remaining notes are on the crystal's structure and ground state.", "Without a U, the gap in r²SCAN of a compound with moments on an open d shell can be several times too narrow.", "The ground state leaves out spin–orbit coupling, which is strong on Ru, and can change or remove the moments, and with them the order and any gap."]}, "run_times": {"this_property": ["r²SCAN finite-difference Γ-point phonons with their ground state (22 atoms, 84 k-points, spin-polarised): 5.6 min on 16 vCPUs (AMD EPYC).", "r²SCAN single point with Berry-phase polarisation, 21 runs (22 atoms, 6×6×6 k-mesh, spin-polarised): 17 to 85 s each on 16 vCPUs (AMD EPYC), summing to 22 min.", "HSE06 single point (22 atoms, 36 k-points, spin-polarised): 44 s on 16 vCPUs (AMD EPYC).", "HSE06 DFPT permittivity and Born charges with their ground state (22 atoms, 36 k-points, further k-points of its own for the field's response, spin-polarised): 4.9 min on 32 vCPUs (AMD EPYC).", "Together these used 10 vCPU-hours."]}}